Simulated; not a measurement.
{"formula": "SrZnTeO5", "space_group": "C2/c", "property": "Seebeck coefficient against doping and temperature", "of": {"carriers": "holes"}, "method": {"name": "Boltzmann equation at a constant relaxation time, on r²SCAN's bands with spin–orbit coupling", "program": "The DFT code and BoltzTraP2 26.3.1", "known_error": "In our only tests with gaps over 1 eV in r²SCAN, on three oxides and TiCoSb, whose gaps reach 2.2 eV, it fell short of all 14 measured coefficients, typically by a third."}, "notes": ["BoltzTraP2 interpolated the bands from 247 k-points that symmetry leaves distinct, and misses further points near the edges by about 1 meV.", "Each mass is that of one parabolic band with as many holes and the same conductivity or Seebeck coefficient.", "The values without an axis are for grains of all orientations side by side. In so low a symmetry the axes are the conductivity's principal ones, which are found anew at each doping and temperature.", "While one sign of carrier conducts, the coefficient depends on how the relaxation time changes with energy, and not on its length. The second set of values has scattering in proportion to the density of states, which in doped crystals missed measurements by more, nearly always falling short, and sometimes had the wrong sign.", "Doping only moves the Fermi level in the static crystal's bands, which is crude at 10²¹ per cm³. Phonon drag and polarons are left out, and whether the crystal can be so doped or so heated isn't calculated.", "The remaining notes are on the crystal's structure and ground state.", "The gap of an oxide of Zn, Cd, In or tetravalent Sn in r²SCAN is often half the real one."], "caution": "Some of these results are doubtful; see the notes after them.", "values": {"net_doping_per_cm3": [1e+18, 1e+19, 1e+20, 1e+21], "seebeck_coefficient_microvolt_per_K": {"300 K": [736, 538, 342, 157], "600 K": [807, 609, 410, 214], "900 K": [838, 639, 441, 242]}, "seebeck_coefficient_with_scattering_by_density_of_states_microvolt_per_K": {"300 K": [654, 456, 265, 108], "600 K": [762, 564, 367, 179], "900 K": [808, 610, 412, 216]}, "seebeck_coefficient_by_axis_microvolt_per_K": {"best conducting": {"300 K": [751, 553, 356, 165], "600 K": [808, 610, 412, 213], "900 K": [832, 634, 435, 235]}, "second": {"300 K": [706, 508, 315, 158], "600 K": [814, 616, 418, 223], "900 K": [845, 647, 448, 250]}, "third": {"300 K": [748, 549, 348, 132], "600 K": [792, 594, 396, 203], "900 K": [840, 642, 444, 249]}}, "conductivity_over_relaxation_time_1e18_per_ohm_m_s": {"300 K": [0.01, 0.1, 1.0, 9.0], "600 K": [0.0075, 0.075, 0.75, 7.0], "900 K": [0.0059, 0.059, 0.58, 5.5]}, "conductivity_over_relaxation_time_by_axis_1e18_per_ohm_m_s": {"best conducting": {"300 K": [0.015, 0.15, 1.5, 14], "600 K": [0.012, 0.12, 1.2, 11], "900 K": [0.009, 0.09, 0.89, 8.5]}, "second": {"300 K": [0.0095, 0.095, 0.92, 7.8], "600 K": [0.0066, 0.066, 0.66, 6.3], "900 K": [0.0054, 0.054, 0.53, 5.1]}, "third": {"300 K": [0.0061, 0.061, 0.61, 5.2], "600 K": [0.0043, 0.042, 0.42, 3.7], "900 K": [0.0032, 0.032, 0.32, 3.0]}}, "fermi_level_below_the_valence_band_top_eV": {"300 K": [-0.15, -0.09, -0.03, 0.04], "600 K": [-0.37, -0.25, -0.13, 0.0], "900 K": [-0.61, -0.43, -0.25, -0.06]}, "conductivity_mass_in_electron_masses": {"300 K": [2.8, 2.8, 2.8, 3.1], "600 K": [3.7, 3.8, 3.8, 4.0], "900 K": [4.8, 4.8, 4.8, 5.1]}, "seebeck_mass_in_electron_masses": {"300 K": [6.6, 6.6, 6.6, 6.5], "600 K": [5.7, 5.7, 5.6, 5.4], "900 K": [4.8, 4.8, 4.8, 4.6]}, "highest_power_factor_over_relaxation_time_1e10_W_per_m_K2_s": {"300 K": 22, "600 K": 32, "900 K": 32}, "doping_at_that_power_factor_per_cm3": {"300 K": 9e+20, "600 K": 1e+21, "900 K": 1e+21}, "seebeck_coefficient_at_that_power_factor_microvolt_per_K": {"300 K": 165, "600 K": 214, "900 K": 242}, "gap_of_these_bands_eV": 2.5}, "structure": {"cell": {"a": 6.773, "b": 9.397, "c": 7.418, "beta": 113.18}, "sites": [["Sr", "4e", 0, 0.334, 0.25], ["Zn", "4e", 0, 0.6911, 0.25], ["Te", "4a", 0, 0, 0], ["O", "4e", 0, 0.0655, 0.25], ["O", "8f", 0.094, 0.1902, 0.586], ["O", "8f", 0.206, 0.4464, 0.9222]], "relaxed_in": "r²SCAN", "starting_structure": "a calculated one from the Alexandria database"}, "ground_state": {"method": "r²SCAN", "program": "dft", "energy_above_hull_meV_per_atom": 5, "magnetic_order": "none"}, "notes_on_the_results": {"notes": ["The bands have a gap of 2.50 eV, against a gap of 2.50 eV without spin–orbit coupling.", "Within 0.3 eV of their top, the valence bands have maxima at Γ (one valley), at the zone-boundary point k = (0.5, 0.5, 0) (2 valleys, 0.02 eV lower), at a point near k = (0.25, 0.25, −0.03) (4 valleys, 0.10 eV lower) and at Γ (one valley, 0.17 eV lower). Here k is in the reciprocal axes of the conventional cell. Valleys with a barrier of under 15 meV between them count as one.", "The highest power factor is sought among the dopings of 10¹⁷ to 10²¹ per cm³ that give the coefficient the carriers' own sign, and leave the Fermi level within 0.5 eV of the gap. At 600 and 900 K it is still rising at one of those limits."]}, "run_times": {"this_property": ["r²SCAN+SOC single point with band energies, 3 runs (16 atoms, 45 k-points): from 19 s (bands at 41 k-points) to 48 s (bands at 180 k-points) on 16 vCPUs (AMD EPYC), summing to 88 s.", "BoltzTraP2, band interpolation and Boltzmann transport (16 atoms, 12 bands, 247 irreducible k-points): 6 s on 4 vCPUs (AMD EPYC).", "BoltzTraP2, band interpolation and search for valleys (16 atoms, 12 bands, 247 irreducible k-points): 3 s on 4 vCPUs (AMD EPYC).", "Together these used 24 vCPU-minutes."]}}